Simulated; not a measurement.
{"formula": "La3Pt4Al4", "space_group": "Immm", "property": "optical response and colour of a metal", "method": {"name": "r²SCAN", "program": "dft", "known_error": "In our tests on 21 metals, its reflectance near 633 nm missed the measured one by 4 percentage points in the median, but by 19 to 28 in copper, TiN and AuAl₂, and in an earlier test by 38 in VN."}, "notes": ["The spectrum is that of independent particles, without local fields or spin–orbit coupling. The free electrons' damping isn't calculated, but taken as 0.1 eV. The transitions between bands are smeared by 0.1 eV, and their lifetimes, which would smooth peaks and dips, are left out.", "A reflectance is a flat surface's at normal incidence, and the colour is that of its mirror reflection in daylight. They and ε are means over polarisations. The film is free-standing and has that mean ε, and the sunlight is AM1.5G. The sphere is far smaller than the wavelength, and a value for a range is a mean over photon energy. The dip is the lowest clear local minimum from 390 to 750 nm, and its place is only rough.", "r²SCAN misplaces the f levels of La, so the transitions from or to them are unreliable.", "The lowest plasmon is taken as the first energy at which ε₁ rises through zero with an ε₂ under 2, or under 5 if that zero is sharp. The strongest peak of energy loss can lie far higher. Over 8 eV ε₁ often grazes zero, so the plasmon can be many eV wide, and another zero could have counted. Its energy hasn't been tested against measurement."], "values": {"unscreened_plasma_energy_of_free_electrons_eV": 3.49, "least_unscreened_plasma_energy_over_polarisations_eV": 3.05, "polarisation_of_plasmon_and_onset": "along a", "lowest_plasmon_eV": 13.79, "interband_onset_eV": null, "reflectance_percent": {"450 nm": 46, "550 nm": 46, "633 nm": 54, "650 nm": 55}, "permittivity_at_633_nm": {"ε1": -2.3, "ε2": 16}, "dip_in_reflectance": {"wavelength_nm": 480, "reflectance_percent": 44}, "interband_ε2": {"0.5 eV": 71, "0.75 eV": 41, "1 eV": 33, "1.25 eV": 25, "1.5 eV": 24, "2 eV": 15, "3 eV": 14, "5 eV": 6.8}, "plasmonic_quality_−ε1/ε2_at_633_nm": 0.14, "colour_CIELAB": {"L*": 75, "a*": 4, "b*": 3, "C*": 5}, "sunlight_absorbed_by_an_opaque_piece_percent": 44, "daylight_through_a_10_nm_film_percent": 31, "width_of_hyperbolic_range_eV": 0.0, "absorption_of_a_small_sphere_in_water_um2_per_um3": {"400 to 700 nm": 16, "700 to 1350 nm": 5.6}, "mean_interband_ε2_from_800_to_2500_nm": 36}, "structure": {"cell": {"a": 4.218, "b": 7.406, "c": 14.451}, "sites": [["La", "2a", 0, 0, 0], ["La", "4j", 0.5, 0, 0.3829], ["Pt", "4h", 0, 0.2189, 0.5], ["Pt", "4i", 0, 0, 0.2208], ["Al", "8l", 0, 0.307, 0.3189]], "relaxed_in": "r²SCAN", "starting_structure": "a calculated one from the Alexandria database"}, "ground_state": {"method": "r²SCAN", "program": "dft", "energy_above_hull_meV_per_atom": 0, "magnetic_order": "none"}, "notes_on_the_results": {"notes": ["The free electrons' plasma energy is 3.49 eV (4.0 along a, 3.0 along b and 3.3 along c). The plasmon is given for light polarised along a, where the crystal conducts best. That polarisation's ε₁ first rises through zero at 1.33 eV, but with an ε₂ of 25 that is too damped to count as a plasmon. The lowest zero that is sharp, or has little loss, is the plasmon at 13.79 eV.", "For light polarised along a, the ε₂ of the transitions between bands is already over 1 at 0.3 eV, the lowest energy that is looked at, so no onset is given. A clear window, in which it stays under 1 just above the plasmon, is looked for only where the plasmon lies under 5 eV.", "At 633 nm, by axis, ε is −4.6 + 17i along a, 1.5 + 17i along b and −3.8 + 15i along c. Depending on the polarisation, it reflects 57% along a, 49% along b and 54% along c, a contrast of 7 points by the unrounded values.", "The absorption of a small sphere of it in water has no strong, clear peak between 0.5 and 5 eV, but rises to 66 μm² per μm³ by 5 eV. The sphere's plasmon needs ε₁ near −3.5 and a small ε₂.", "From 0.85 eV to 1.62 eV, ε₁ is negative for one polarisation and positive for another, and that is the widest of several such stretches. But to count as hyperbolic it has to be larger in size than ε₂ in both, and no such range is 0.05 eV wide. Within that stretch it comes nearest at 1.00 eV, where ε is −8.3 + 39i along a, 4.2 + 31i along b and −14 + 33i along c."]}, "run_times": {"this_property": ["r²SCAN single point with independent-particle optics (11 atoms, 240 k-points, 121 empty bands): 71 min on 4 vCPUs (AMD EPYC)."]}}